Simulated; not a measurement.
{"material": "PtO₂ on SnSb₂Te₄", "family": "stacked monolayers of unlike semiconductors", "design": {"first": "SnSb2Te4", "second": "PtO2"}, "what": "The band offsets of one monolayer on another. The barrier for an electron is the second sheet's conduction edge less the first's, and for a hole the first's valence edge less the second's. Where a sheet's two faces are of different elements, the one named last faces the other sheet. A polar sheet's free structure may be given either way up. No sheet's stability was tested. Structures are Cartesian, in Å.", "method": "The programs are VASP 6.6.1 (our patched build r9) and our DFT code, both without spin polarisation. Each free sheet is relaxed in r²SCAN+rVV10 in VASP, within its structure type, after a rough relaxation in PBEsol. Its band edges against the vacuum are from HSE06 in VASP, plus a shift by spin–orbit coupling. Its r²SCAN edges, which are given for comparison, are also VASP's, without the coupling. For SnSb₂Te₄, the spin–orbit shift is from r²SCAN in VASP. The free sheet of PtO₂ has VASP's harder PAW datasets O_h and Pt_sv_GW, in our patched build r10, with cutoffs of 1,100 eV for its relaxation and 800 eV for its bands. For PtO₂, the spin–orbit shift is from r²SCAN in VASP. A slightly strained common cell gives the spacing, the binding and the dipole that joining makes, which is added to the offsets. The cell is fitted to PtO₂ as relaxed with VASP's standard PAW datasets O and Pt, which VASP also uses for the stack. The stack is relaxed in r²SCAN+rVV10 in VASP, with no dipole correction, and then in our DFT code, with a dipole correction, to forces of 0.03 eV/Å. Its binding and dipole are from single points in r²SCAN+rVV10 in our DFT code, with a dipole correction and without spin–orbit coupling. The common cell stands for a twisted or incommensurate stack, on which the spacing and binding depend. The sheets' mixing of states and screening of each other are left out, as are excitons, and an alloy is one ordered cell. The check against measurements used only VASP, with spin–orbit shifts from r²SCAN, so the steps in our DFT code and the harder datasets are untested against measurement.", "check_against_measurements": {"summary": "No barrier for electrons was scored against a measurement in this family. Five between dichalcogenides of Mo, W or Pt were missed by 0.07 eV on average (Baranowski 2017, Li 2021, Catanzaro 2023, Zhao 2024, Zhang 2025). The one that was found for another sheet, from MoS₂ into BN, is converted from two measurements for holes that disagree (Xing 2020, Huberich 2026), and the calculation is 1.3 eV under their mean. The barrier for holes failed its check, mostly through doubtful measurements that it missed by up to 2.8 eV, as from WSe₂ into SnS₂ (Zribi 2019). It was 0.4 to 0.5 eV too small into BN from three dichalcogenides (Ulstrup 2019, Sushko 2020, Magorrian 2022), and 0.4 too large from MoSe₂ into PbI₂ (Xiao 2020). From WS₂ into GaS it is 0.97 eV, against 0.58 for stoichiometric GaS and 0.92 for a sulphur-poor film (Lu 2021). The least change below is a guess from those misses. No binding energy was checked.", "properties": {"barrier for electrons": {"bar": "unchecked", "least_change_taken_as_resolved": "0.6 eV"}}, "failed": {"barrier for holes": "an error in a change of 1.12 eV, against a bar of 0.35 and 1.07 for predicting no change, mostly through three doubtful measurements among nine"}}, "first": {"name": "SnSb2Te4", "formula": "SnSb2Te4", "structure_type": "seven planes, like GeBi₂Te₄", "edges_against_the_facing_vacuum_eV": {"r2SCAN": {"valence": -5.018, "conduction": -4.162}, "HSE06": {"valence": -5.117, "conduction": -4.16}, "HSE06_with_spin_orbit_shift": {"valence": -5.003, "conduction": -4.419}}, "edges_in_this_cell's_zone": ["0.12 Å⁻¹ from Γ", "Γ"], "gap_eV": 0.585, "least_direct_gap_eV": 0.7, "vacuum_rise_from_far_to_facing_side_eV": 0.0, "before_relaxing": {"symbols": ["Sn", "Te", "Te", "Sb", "Sb", "Te", "Te"], "cell": [[4.36111, 0.0, 0.0], [-2.180555, 3.776832, 0.0], [0.0, 0.0, 25.060336]], "positions": [[0.0, 0.0, 12.530168], [0.0, 2.517888, 10.63714], [2.180555, 1.258944, 14.423196], [2.180555, 1.258944, 8.655442], [-0.0, 2.517888, 16.404894], [0.0, 0.0, 7.0], [0.0, 0.0, 18.060336]]}, "relaxed": {"symbols": ["Sn", "Te", "Te", "Sb", "Sb", "Te", "Te"], "cell": [[4.321106, 0.0, 0.0], [-2.160553, 3.742188, 0.0], [0.0, 0.0, 25.060537]], "positions": [[0.0, 0.0, 12.530268], [-0.0, 2.494792, 10.636823], [2.160553, 1.247396, 14.423714], [2.160553, 1.247396, 8.658553], [-0.0, 2.494792, 16.401983], [0.0, 0.0, 7.0], [0.0, 0.0, 18.060537]]}}, "second": {"name": "PtO2", "formula": "PtO2", "structure_type": "octahedra, like CdI₂", "edges_against_the_facing_vacuum_eV": {"r2SCAN": {"valence": -7.298, "conduction": -5.162}, "HSE06": {"valence": -8.283, "conduction": -4.818}, "HSE06_with_spin_orbit_shift": {"valence": -8.257, "conduction": -4.794}}, "edges_in_this_cell's_zone": ["0.32 Å⁻¹ from Γ", "0.78 Å⁻¹ from Γ"], "gap_eV": 3.463, "least_direct_gap_eV": 3.886, "vacuum_rise_from_far_to_facing_side_eV": -0.0, "before_relaxing": {"symbols": ["O", "Pt", "O"], "cell": [[2.8886, 0.0, 0.0], [-1.4443, 2.501601, 0.0], [0.0, 0.0, 16.279529]], "positions": [[-0.0, 1.667734, 7.0], [0.0, 0.0, 8.139765], [1.4443, 0.833867, 9.279529]]}, "relaxed": {"symbols": ["O", "Pt", "O"], "cell": [[3.106927, 0.0, 0.0], [-1.553464, 2.690678, 0.0], [0.0, 0.0, 15.89357]], "positions": [[-0.0, 1.793785, 7.0], [-0.0, 0.0, 7.946785], [1.553464, 0.896893, 8.89357]]}}, "alignment": null, "barriers_from_first_into_second_eV": null, "stack": {"principal_strains": [[-0.0084, -0.0084], [0.012, 0.012]], "spacing_A": 3.013, "rigid_binding_meV_per_A2": 17.03, "rise_of_second_sheet_by_the_dipole_eV": null, "before_relaxing": {"symbols": ["Sn", "Te", "Te", "Sb", "Sb", "Te", "Te", "Sn", "Te", "Te", "Sb", "Sb", "Te", "Te", "Sn", "Te", "Te", "Sb", "Sb", "Te", "Te", "Sn", "Te", "Te", "Sb", "Sb", "Te", "Te", "Sn", "Te", "Te", "Sb", "Sb", "Te", "Te", "Sn", "Te", "Te", "Sb", "Sb", "Te", "Te", "Sn", "Te", "Te", "Sb", "Sb", "Te", "Te", "O", "Pt", "O", "O", "Pt", "O", "O", "Pt", "O", "O", "Pt", "O", "O", "Pt", "O", "O", "Pt", "O", "O", "Pt", "O", "O", "Pt", "O", "O", "Pt", "O", "O", "Pt", "O", "O", "Pt", "O", "O", "Pt", "O", "O", "Pt", "O"], "cell": [[11.336314, 0.0, 0.0], [-5.668157, 9.817536, 0.0], [0.0, 0.0, 30.097888]], "positions": [[7.287631, 1.402505, 12.530268], [4.85842, 0.935003, 10.636823], [5.668157, 3.272512, 14.423714], [5.668157, 3.272512, 8.658553], [4.85842, 0.935003, 16.401983], [7.287631, 1.402505, 7.0], [7.287631, 1.402505, 18.060537], [6.477894, 5.61002, 12.530268], [4.048684, 5.142519, 10.636823], [4.85842, 7.480027, 14.423714], [4.85842, 7.480027, 8.658553], [4.048684, 5.142519, 16.401983], [6.477894, 5.61002, 7.0], [6.477894, 5.61002, 18.060537], [3.238947, 2.80501, 12.530268], [0.809737, 2.337509, 10.636823], [1.619473, 4.675017, 14.423714], [1.619473, 4.675017, 8.658553], [0.809737, 2.337509, 16.401983], [3.238947, 2.80501, 7.0], [3.238947, 2.80501, 18.060537], [0.0, 0.0, 12.530268], [3.238947, 9.350034, 10.636823], [9.716841, 1.870007, 14.423714], [9.716841, 1.870007, 8.658553], [3.238947, 9.350034, 16.401983], [0.0, 0.0, 7.0], [0.0, 0.0, 18.060537], [2.42921, 7.012526, 12.530268], [-0.0, 6.545024, 10.636823], [0.809737, 8.882532, 14.423714], [0.809737, 8.882532, 8.658553], [-0.0, 6.545024, 16.401983], [2.42921, 7.012526, 7.0], [2.42921, 7.012526, 18.060537], [-0.809737, 4.207515, 12.530268], [8.097367, 3.740014, 10.636823], [-2.42921, 6.077522, 14.423714], [-2.42921, 6.077522, 8.658553], [8.097367, 3.740014, 16.401983], [-0.809737, 4.207515, 7.0], [-0.809737, 4.207515, 18.060537], [-1.619473, 8.415031, 12.530268], [-4.048684, 7.947529, 10.636823], [2.42921, 0.467502, 14.423714], [2.42921, 0.467502, 8.658553], [-4.048684, 7.947529, 16.401983], [-1.619473, 8.415031, 7.0], [-1.619473, 8.415031, 18.060537], [8.158218, 1.176927, 23.097888], [9.466254, 2.435585, 22.149712], [7.722205, 2.939048, 21.201537], [5.978157, 3.442512, 23.097888], [7.286194, 4.70117, 22.149712], [5.542145, 5.204633, 21.201537], [5.106133, 0.421732, 23.097888], [6.414169, 1.68039, 22.149712], [4.670121, 2.183853, 21.201537], [3.798097, 5.708097, 23.097888], [5.106133, 6.966756, 22.149712], [3.362084, 7.470219, 21.201537], [2.926073, 2.687317, 23.097888], [4.234109, 3.945975, 22.149712], [2.49006, 4.449438, 21.201537], [-3.614109, 9.484073, 23.097888], [3.362085, 0.925195, 22.149712], [1.618036, 1.428658, 21.201537], [1.618037, 7.973683, 23.097888], [2.926073, 9.232341, 22.149712], [1.182024, 9.735804, 21.201537], [0.746012, 4.952902, 23.097888], [2.054048, 6.21156, 22.149712], [0.31, 6.715024, 21.201537], [-0.126012, 1.932122, 23.097888], [1.182024, 3.19078, 22.149712], [-0.562024, 3.694243, 21.201537], [4.670121, 8.728878, 23.097888], [0.31, 0.17, 22.149712], [9.902266, 0.673463, 21.201537], [-1.434048, 7.218487, 23.097888], [-0.126012, 8.477146, 22.149712], [-1.870061, 8.980609, 21.201537], [9.030242, 4.197707, 23.097888], [-0.998036, 5.456365, 22.149712], [-2.742085, 5.959829, 21.201537], [6.850182, 6.463292, 23.097888], [-3.178097, 7.721951, 22.149712], [6.414169, 8.225414, 21.201537]]}, "relaxed": {"symbols": ["Sn", "Te", "Te", "Sb", "Sb", "Te", "Te", "Sn", "Te", "Te", "Sb", "Sb", "Te", "Te", "Sn", "Te", "Te", "Sb", "Sb", "Te", "Te", "Sn", "Te", "Te", "Sb", "Sb", "Te", "Te", "Sn", "Te", "Te", "Sb", "Sb", "Te", "Te", "Sn", "Te", "Te", "Sb", "Sb", "Te", "Te", "Sn", "Te", "Te", "Sb", "Sb", "Te", "Te", "O", "Pt", "O", "O", "Pt", "O", "O", "Pt", "O", "O", "Pt", "O", "O", "Pt", "O", "O", "Pt", "O", "O", "Pt", "O", "O", "Pt", "O", "O", "Pt", "O", "O", "Pt", "O", "O", "Pt", "O", "O", "Pt", "O", "O", "Pt", "O"], "cell": [[11.336314, 0.0, 0.0], [-5.668157, 9.817536, 0.0], [0.0, 0.0, 29.995536]], "positions": [[7.233253, 1.426694, 12.553857], [4.807078, 0.95521, 10.629308], [5.604337, 3.291765, 14.461008], [5.61092, 3.292641, 8.638102], [4.804412, 0.953458, 16.469918], [7.233542, 1.422968, 6.969701], [7.238491, 1.436527, 18.135619], [6.413756, 5.629529, 12.549494], [3.986317, 5.159471, 10.630039], [4.794875, 7.495251, 14.467283], [4.799317, 7.498024, 8.639344], [3.987057, 5.158246, 16.479332], [6.419998, 5.632585, 6.968595], [6.442375, 5.646162, 18.121684], [3.184102, 2.820215, 12.552018], [0.75506, 2.351923, 10.635566], [1.572934, 4.683898, 14.451192], [1.562955, 4.691974, 8.636522], [0.75792, 2.356194, 16.47222], [3.182335, 2.820745, 6.967741], [3.179499, 2.813062, 18.152191], [-0.056401, 0.017077, 12.554348], [3.181813, 9.370717, 10.642403], [9.662368, 1.885022, 14.465805], [9.661727, 1.890106, 8.639223], [3.180326, 9.369886, 16.474805], [-0.056908, 0.018288, 6.971909], [-0.04228, 0.007513, 18.131777], [2.371651, 7.0299, 12.550577], [-0.057044, 6.562519, 10.634276], [0.757769, 8.911161, 14.453119], [0.752959, 8.902968, 8.637426], [-0.057931, 6.561701, 16.425021], [2.371767, 7.030544, 6.968355], [2.335675, 7.023553, 18.127219], [-0.864811, 4.221748, 12.547068], [8.040575, 3.763485, 10.634019], [-2.491175, 6.094491, 14.433326], [-2.485898, 6.095641, 8.637212], [8.041565, 3.76446, 16.449053], [-0.868255, 4.225354, 6.966499], [-0.878043, 4.254104, 18.108349], [-1.672724, 8.437422, 12.546337], [-4.105015, 7.964589, 10.63794], [2.375994, 0.49259, 14.458744], [2.374889, 0.484301, 8.639055], [-4.10318, 7.962798, 16.4433], [-1.67372, 8.432927, 6.967172], [-1.6649, 8.400217, 18.101977], [8.226374, 1.150907, 22.986754], [9.53652, 2.411363, 22.068177], [7.796327, 2.917939, 21.136526], [6.050523, 3.418317, 22.985215], [7.35861, 4.677693, 22.06196], [5.607976, 5.179495, 21.143109], [5.179303, 0.399732, 22.986869], [6.484839, 1.656893, 22.060142], [4.741176, 2.160061, 21.137639], [3.866166, 5.684486, 22.986707], [5.177448, 6.944146, 22.066929], [3.439429, 7.448111, 21.138578], [2.99673, 2.665546, 22.991674], [4.303958, 3.92226, 22.065655], [2.559712, 4.426539, 21.136588], [-3.546321, 9.459469, 22.986041], [3.432465, 0.903612, 22.068236], [1.691012, 1.406162, 21.136822], [1.691017, 7.949966, 22.9847], [2.996912, 9.209662, 22.061776], [1.251498, 9.708514, 21.135333], [0.817135, 4.931579, 22.985479], [2.12452, 6.187819, 22.059724], [0.37894, 6.692486, 21.133331], [-0.05273, 1.905804, 22.987711], [1.254466, 3.16672, 22.066651], [-0.488656, 3.665402, 21.145799], [4.740796, 8.709316, 22.985273], [0.381191, 0.14691, 22.058709], [9.96926, 0.654217, 21.136631], [-1.364386, 7.193708, 22.985957], [-0.053888, 8.453424, 22.064583], [-1.800246, 8.962862, 21.146565], [-2.23573, 4.177428, 22.986893], [-0.927503, 5.434597, 22.061461], [-2.670652, 5.937044, 21.133399], [6.924039, 6.438651, 22.987315], [-3.108484, 7.697317, 22.062824], [6.485217, 8.198724, 21.134889]]}}, "notes_on_the_results": {"why_null": "Values of alignment, barriers_from_first_into_second_eV and rise_of_second_sheet_by_the_dipole_eV that aren't known to be sound are left out."}, "run_times": ["relaxation in r²SCAN+rVV10, in our DFT code (88 atoms): 225 s on 16 vCPUs (Intel Xeon).", "single point in r²SCAN+rVV10, in our DFT code (88 atoms): 92 s on 16 vCPUs (Intel Xeon).", "single point in r²SCAN+rVV10, in our DFT code, 2 runs (39 to 49 atoms): 53 to 93 s each on 8 vCPUs (Intel Xeon)."]}